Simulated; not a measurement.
{"material": "amorphous Hf₇₃Y₂₇ oxide", "nominal_atomic_percent": {"Hf": 25.48, "O": 65.1, "Y": 9.42}, "how_its_cells_were_made": "The learned potential PET-MAD-S 1.6 cooled 6 melts of about 102 atoms (starting temperature 4400 to 4500 K) at 96 to 300 K/ps, with its pressure corrected to DFT's, to 45% of their starting temperature, and then to 300 K in a few ps. VASP, in r²SCAN+rVV10 without spin, then relaxed each glass's atoms and volume at 0 K. Springs kept the hot anions from pairing. So fast a quench leaves more disorder than a real glass has, and the composition may really crystallise or unmix.", "cell": "Number 3 of 6. One cell's values scatter about the glass's.", "atoms_in_the_cell": {"Hf": 26, "O": 67, "Y": 10}, "structure": {"method": "A learned potential's quench, last relaxed in r²SCAN+rVV10 by our DFT code.", "cubic_cell_side_angstrom": 11.057, "positions_angstrom": {"Hf": [[1.59, 0.86, 9.08], [0.66, 5.08, 5.56], [8.89, 3.57, 0.33], [7.57, 8.81, 10.73], [4.6, 9.75, 10.83], [3.48, 6.87, 5.28], [6.31, 3.64, 2.63], [9.17, 8.26, 7.7], [5.48, 4.55, 10.67], [2.75, 4.45, 3.18], [3.45, 9.67, 7.7], [6.62, 10.42, 7.95], [0.7, 1.68, 1.43], [10.93, 9.44, 5.25], [1.46, 9.01, 10.6], [9.59, 9.82, 2.13], [0.11, 3.62, 8.53], [7.23, 2.95, 8.64], [5.13, 1.05, 5.41], [1.74, 4.91, 0.15], [1.57, 7.59, 2.45], [1.03, 6.81, 8.39], [5.93, 4.31, 5.58], [6.3, 6.83, 7.95], [8.9, 4.73, 6.65], [3.74, 2.03, 0.94]], "O": [[0.38, 10.62, 10.08], [6.84, 8.66, 6.97], [7.86, 1.99, 10.41], [8.31, 6.66, 6.88], [11.02, 6.47, 2.26], [5.79, 5.25, 1.46], [5.69, 2.67, 0.77], [7.41, 4.41, 10.2], [4.81, 0.14, 7.35], [6.84, 4.81, 7.46], [0.24, 8.77, 1.15], [3.6, 7.94, 3.47], [1.98, 1.88, 10.8], [5.81, 8.37, 0.61], [1.31, 6.86, 10.67], [1.76, 3.61, 4.72], [10.46, 7.74, 9.25], [1.93, 10.95, 7.35], [5.0, 6.09, 6.44], [10.74, 0.32, 2.4], [5.3, 3.1, 9.12], [3.2, 0.78, 4.92], [8.67, 10.45, 0.42], [10.96, 0.39, 5.33], [4.75, 0.19, 1.12], [7.89, 1.06, 8.12], [5.31, 10.53, 4.12], [7.93, 10.68, 2.89], [9.58, 8.71, 3.92], [2.22, 5.97, 6.72], [10.76, 4.54, 10.54], [6.88, 7.62, 3.61], [2.73, 5.93, 1.7], [10.8, 5.43, 7.48], [10.29, 2.07, 0.16], [9.19, 9.83, 6.36], [2.94, 8.9, 0.95], [1.77, 6.2, 4.18], [7.79, 3.06, 6.19], [5.07, 8.91, 8.83], [9.88, 5.43, 4.93], [7.17, 4.87, 4.04], [3.01, 10.52, 9.79], [6.99, 0.24, 5.98], [3.49, 3.96, 10.91], [4.95, 5.88, 9.24], [10.81, 1.55, 8.38], [7.67, 7.3, 9.41], [8.81, 5.24, 1.4], [5.94, 2.54, 4.26], [4.07, 3.13, 2.57], [8.42, 9.68, 8.96], [2.01, 2.64, 7.99], [2.22, 8.35, 8.73], [6.37, 10.58, 10.2], [3.53, 8.66, 6.07], [7.97, 2.71, 1.98], [8.63, 8.03, 1.2], [2.45, 0.93, 2.12], [1.75, 4.94, 9.08], [9.15, 3.72, 8.46], [10.77, 3.28, 6.37], [1.3, 9.11, 3.82], [4.4, 5.29, 4.12], [0.06, 8.03, 6.73], [4.58, 3.05, 6.37], [1.34, 3.61, 1.8]], "Y": [[7.01, 0.8, 1.13], [9.39, 0.53, 9.76], [9.04, 1.19, 6.22], [5.27, 7.12, 2.37], [7.27, 9.49, 4.63], [3.68, 4.22, 8.06], [1.53, 1.69, 5.92], [3.29, 10.31, 3.34], [10.1, 6.68, 0.27], [8.77, 6.43, 3.25]]}}, "density": {"method": "The volume that VASP's r²SCAN+rVV10 gave after the learned potential's quench.", "known_error": "It was 4% from the measured density (root mean square) in 45 oxide glasses and dense films.", "g_per_cm3": 8.11}, "thermal_conductivity": {"method": "Calculated by the harmonic theory of Allen and Feldman, in r²SCAN+rVV10 without spin, by our plane-wave PAW DFT code. That relaxed the cell's atoms again at its volume, to 0.003 eV/Å, and found its force constants by perturbation theory, at 500 eV and Γ. They were interpolated to 4×4×4 wavevectors, with the long-ranged forces of the Born charges. A mode's diffusivity sums its couplings to the others by the heat flux, and we gave that sum's delta function a Gaussian's standard deviation of 1.1 meV, which is four spacings of the lower half of the modes. The modes have Bose–Einstein statistics, and the structure is frozen at every temperature. Anharmonicity, the long free paths of sound waves, any electrons' heat and a film's interfaces are left out.", "known_error": "It usually reads low, and it failed its check on films. For about 55 bulk oxide glasses at room temperature, it gave a median 0.8 of the measured value, and 0.65 to 1.1 for eight in ten. About a quarter of those were measured as diffusivities, which we multiplied by our own heat capacities. For 19 oxide and nitride films the median was 0.8 too, but that range was 0.5 to 1.6, and it predicted the changes between one laboratory's films no better than assuming none. In–Zn and In–Ga–Zn oxides read 0.45 to 0.75, and no oxide of Hf or Zr could be checked. Other temperatures are nearly unchecked, and the cold values can be much lower still, as Si₃N₄'s was at 100 K.", "at_300_k_w_per_m_k": 0.804, "along_x_y_and_z_at_300_k_w_per_m_k": [0.829, 0.792, 0.789], "by_temperature_w_per_m_k": {"100 K": 0.413, "150 K": 0.561, "200 K": 0.671, "250 K": 0.749, "300 K": 0.804, "400 K": 0.871, "500 K": 0.908, "600 K": 0.93}}, "dielectric_response": {"method": "Perturbation theory in r²SCAN+rVV10 by our DFT code, on a shifted 2×2×2 mesh, with the ions' part from the harmonic modes at Γ. One soft mode can dominate that part in a cell.", "known_error": "These weren't themselves checked against measurements. In 356 oxide cells both constants were a median 2% above those of a method in VASP, whose static constant erred by about 25% against measured oxides. That one was 1.6 to 1.8 times too high for five of nine films with much La or Zr, and only 0.4 to 0.6 of the four highest measured constants, those of Nb₂O₅, SrTa₂O₆, LaLuO₃ and a bismuth borate.", "electronic_dielectric_constant": 4.12, "static_dielectric_constant": 17.6, "mean_born_charges_e": {"Hf": 4.79, "O": -2.44, "Y": 3.92}}, "notes_on_the_results": {"remarks": ["1 of the 6 melts showed Bragg peaks at first, and ended amorphous only when cooled again, faster."]}, "run_times": ["r²SCAN+rVV10 relaxation, perturbation theory with a field and Allen–Feldman sums in our DFT code (103 atoms): 1,056 s on 16 vCPUs (AMD EPYC)."]}